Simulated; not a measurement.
{"formula": "Rb2BaP2O7", "space_group": "R32", "property": "effective masses", "method": {"name": "r²SCAN without spin–orbit coupling or phonons, as the bare bands' conductivity masses, averaged over each edge's carriers at 300 K", "program": "The DFT code and BoltzTraP2 26.3.1", "known_error": "We have no test on bands as narrow as its holes', whose masses depend strongly on the functional, and whose real carriers often hop as small polarons, while in our tests the electrons' masses of 12 semiconductors were 8% off HSE06's."}, "notes": ["A carrier's mass is the harmonic mean over directions.", "The distance to the next band is the least at one k-point, among the states within 0.1 eV of the edge.", "Values are capped at 50 mₑ. A heavier mass is only rough, and the interpolation's noise can make it far too light.", "Coordinates of k are in the reciprocal axes of the conventional cell.", "The remaining notes are on the crystal's structure and ground state.", "The gap in r²SCAN is typically 20 to 30% too narrow, by our tests."], "values": {"electron_mass_mₑ": 0.53, "electron_masses_by_direction_mₑ": {"in the ab plane": 0.54, "along c": 0.52}, "electron_density_of_states_mass_mₑ": 0.52, "effective_density_of_conduction_states_at_300_K_per_cm3": 9.5e+18, "conduction_bottom_at": "Γ", "distance_to_the_next_conduction_band_eV": 1.94, "hole_mass_mₑ": 6.1, "hole_masses_by_direction_mₑ": {"in the ab plane": 4.1, "along c": "over 50"}, "hole_density_of_states_mass_mₑ": 6.6, "effective_density_of_valence_states_at_300_K_per_cm3": 4.3e+20, "valence_top_at": "zone-boundary point k = (0, 0, 1.5)", "distance_to_the_next_valence_band_eV": 0.04}, "structure": {"cell": {"a": 5.898, "c": 22.553}, "sites": [["Rb", "6c", 0, 0, 0.2016], ["Ba", "3a", 0, 0, 0], ["P", "6c", 0, 0, 0.4287], ["O", "3b", 0, 0, 0.5], ["O", "18f", 0.0498, 0.4786, 0.2544]], "relaxed_in": "r²SCAN", "starting_structure": "a calculated one from the Alexandria database"}, "ground_state": {"method": "r²SCAN", "program": "dft", "energy_above_hull_meV_per_atom": 54, "magnetic_order": "none"}, "notes_on_the_results": {"notes": ["Holes, whose edge lies at the zone-boundary point k = (0, 0, 1.5): 4.11 mₑ in the ab plane and 140 along c, with a harmonic mean of 6.07. Their density-of-states mass, with all bands and valleys, is 6.62 mₑ. At the edge's own wavevector, the next band lies 0.09 eV lower. Among the states within 0.1 eV of the edge, that vertical distance falls to about 0.04 eV."]}, "run_times": {"this_property": ["r²SCAN single point with band energies, 2 runs (12 atoms, 49 k-points): 9 s (bands at 32 k-points) and 26 s (bands at 59 k-points) on 4 vCPUs.", "r²SCAN single point with band energies, 3 runs (12 atoms, 49 k-points): from 6 s (bands at 88 k-points) to 34 s (bands at 320 k-points) on 16 vCPUs, summing to 72 s.", "BoltzTraP2, band interpolation and Boltzmann transport (12 atoms, 5 bands, 147 irreducible k-points): 4 s on 4 vCPUs (AMD EPYC).", "Together these used 22 vCPU-minutes."]}}